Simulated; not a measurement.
{"material": "amorphous In₈₈Si₆Sn₆ oxide", "nominal_atomic_percent": {"In": 34.38, "O": 60.94, "Si": 2.34, "Sn": 2.34}, "how_its_cells_were_made": "The learned potential PET-MAD-S 1.6 cooled 6 melts of about 99 atoms (starting temperature 2900 to 3600 K) at 74 to 190 K/ps, with its pressure corrected to DFT's, to 45% of their starting temperature, and then to 300 K in a few ps. VASP, in r²SCAN+rVV10 without spin, then relaxed each glass's atoms and volume at 0 K. Springs kept the hot anions from pairing. So fast a quench leaves more disorder than a real glass has, and the composition may really crystallise or unmix.", "cell": "Number 2 of 6. One cell's values scatter about the glass's.", "atoms_in_the_cell": {"In": 34, "O": 61, "Si": 3, "Sn": 2}, "structure": {"method": "A learned potential's quench, last relaxed in r²SCAN+rVV10 by our DFT code.", "cubic_cell_side_angstrom": 10.977, "positions_angstrom": {"In": [[3.86, 9.49, 2.9], [7.95, 2.91, 6.09], [10.97, 4.88, 0.73], [9.1, 6.3, 8.8], [9.18, 10.8, 10.14], [10.65, 2.96, 3.72], [0.83, 1.6, 10.2], [0.76, 8.3, 0.11], [6.58, 8.61, 9.35], [8.5, 3.39, 9.14], [3.78, 7.2, 0.11], [5.4, 1.82, 3.25], [3.49, 10.77, 0.06], [6.45, 10.14, 1.22], [5.91, 10.88, 5.95], [7.23, 6.23, 6.0], [0.4, 10.91, 2.31], [8.48, 8.23, 3.59], [5.41, 5.7, 8.45], [8.59, 0.31, 4.15], [6.17, 1.0, 9.29], [2.67, 0.94, 4.76], [7.79, 4.7, 3.2], [3.1, 3.98, 5.77], [1.9, 6.05, 3.02], [5.31, 6.65, 2.81], [1.07, 10.08, 8.05], [0.69, 8.72, 4.86], [10.58, 5.48, 5.82], [1.95, 6.72, 8.13], [2.99, 4.03, 9.65], [2.56, 2.79, 1.93], [8.85, 9.05, 6.95], [0.12, 2.17, 6.98]], "O": [[6.85, 1.44, 4.93], [7.45, 6.81, 10.38], [9.61, 3.62, 7.32], [9.86, 7.64, 10.33], [10.14, 9.64, 3.68], [7.03, 6.69, 3.89], [4.65, 3.02, 1.28], [1.1, 4.18, 2.62], [4.93, 0.03, 7.71], [2.4, 0.16, 9.32], [7.89, 10.15, 8.59], [7.64, 9.83, 5.53], [10.91, 6.34, 7.64], [2.67, 7.76, 6.4], [1.79, 0.55, 6.63], [1.0, 3.71, 5.65], [7.43, 9.98, 2.98], [5.23, 8.35, 1.58], [9.39, 4.39, 4.55], [10.82, 9.35, 6.6], [3.45, 4.98, 7.73], [2.29, 6.02, 10.07], [1.72, 2.65, 8.44], [6.78, 4.35, 5.16], [5.4, 10.22, 10.29], [8.78, 7.14, 1.83], [0.71, 6.73, 4.51], [1.95, 0.95, 0.98], [4.88, 4.88, 10.39], [1.52, 8.47, 9.16], [7.47, 0.77, 0.17], [3.45, 5.72, 4.75], [1.16, 1.52, 3.48], [5.22, 6.79, 6.49], [4.49, 10.94, 4.43], [4.81, 7.52, 9.3], [4.67, 0.23, 1.84], [0.69, 6.71, 1.42], [9.71, 1.66, 5.36], [3.91, 2.19, 6.26], [7.19, 2.63, 2.66], [4.36, 8.0, 4.3], [1.53, 3.45, 0.1], [9.63, 1.26, 2.47], [4.33, 2.19, 9.46], [9.69, 2.01, 10.54], [2.7, 8.95, 0.87], [1.94, 9.91, 3.66], [8.0, 9.15, 0.18], [7.04, 3.37, 10.86], [3.58, 6.07, 1.87], [3.58, 2.72, 3.78], [9.08, 7.25, 5.48], [7.39, 2.04, 8.02], [9.76, 4.79, 10.03], [6.28, 5.1, 1.72], [10.66, 0.58, 8.62], [10.84, 10.23, 0.36], [7.68, 7.56, 7.78], [7.32, 5.01, 7.99], [9.4, 3.96, 1.86]], "Si": [[5.71, 4.06, 0.6], [3.91, 7.1, 5.58], [8.52, 7.6, 0.33]], "Sn": [[3.33, 1.33, 7.94], [8.43, 2.31, 1.15]]}}, "density": {"method": "The volume that VASP's r²SCAN+rVV10 gave after the learned potential's quench.", "known_error": "It was 4% from the measured density (root mean square) in 45 oxide glasses and dense films.", "g_per_cm3": 6.53}, "thermal_conductivity": {"method": "Calculated by the harmonic theory of Allen and Feldman, in r²SCAN+rVV10 without spin, by our plane-wave PAW DFT code. That relaxed the cell's atoms again at its volume, to 0.003 eV/Å, and found its force constants by perturbation theory, at 500 eV and Γ. They were interpolated to 4×4×4 wavevectors, with the long-ranged forces of the Born charges. A mode's diffusivity sums its couplings to the others by the heat flux, and we gave that sum's delta function a Gaussian's standard deviation of 1 meV, which is four spacings of the lower half of the modes. The modes have Bose–Einstein statistics, and the structure is frozen at every temperature. Anharmonicity, the long free paths of sound waves, any electrons' heat and a film's interfaces are left out.", "known_error": "It usually reads low, and it failed its check on films. For about 55 bulk oxide glasses at room temperature, it gave a median 0.8 of the measured value, and 0.65 to 1.1 for eight in ten. About a quarter of those were measured as diffusivities, which we multiplied by our own heat capacities. For 19 oxide and nitride films the median was 0.8 too, but that range was 0.5 to 1.6, and it predicted the changes between one laboratory's films no better than assuming none. In–Zn and In–Ga–Zn oxides read 0.45 to 0.75, and no oxide of Hf or Zr could be checked. Other temperatures are nearly unchecked, and the cold values can be much lower still, as Si₃N₄'s was at 100 K.", "at_300_k_w_per_m_k": 0.747, "along_x_y_and_z_at_300_k_w_per_m_k": [0.722, 0.694, 0.824], "by_temperature_w_per_m_k": {"100 K": 0.435, "150 K": 0.563, "200 K": 0.649, "250 K": 0.707, "300 K": 0.747, "400 K": 0.794, "500 K": 0.819, "600 K": 0.834}}, "dielectric_response": {"method": "Perturbation theory in r²SCAN+rVV10 by our DFT code, on a shifted 2×2×2 mesh, with the ions' part from the harmonic modes at Γ. One soft mode can dominate that part in a cell.", "known_error": "These weren't themselves checked against measurements. In 356 oxide cells both constants were a median 2% above those of a method in VASP, whose static constant erred by about 25% against measured oxides. That one was 1.6 to 1.8 times too high for five of nine films with much La or Zr, and only 0.4 to 0.6 of the four highest measured constants, those of Nb₂O₅, SrTa₂O₆, LaLuO₃ and a bismuth borate.", "electronic_dielectric_constant": 4.25, "static_dielectric_constant": 13.7, "mean_born_charges_e": {"In": 3.26, "O": -2.11, "Si": 3.33, "Sn": 3.85}}, "notes_on_the_results": {"remarks": ["1 of the 6 melts showed Bragg peaks at first, and ended amorphous only when cooled again, faster."]}, "run_times": ["r²SCAN+rVV10 relaxation, perturbation theory with a field and Allen–Feldman sums in our DFT code (100 atoms): 679 s on 16 vCPUs (AMD EPYC)."]}